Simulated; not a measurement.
{"formula": "PbMnCl5", "space_group": "C2/c", "property": "refractive index and optical absorption", "method": {"name": "r²SCAN+U+rVV10 by independent particles, moved to HSE06's gap, without excitons, local fields, phonons or spin–orbit coupling", "program": "dft", "known_error": "We have no test on magnets, and in our tests on 54 other crystals with direct gaps over 1.2 eV, it missed the refractive index measured below the gap by 3% on average."}, "notes": ["In a magnet one shift for all transitions is crude, and those within an ion's own shell, which colour many such crystals, are missing. If p, d or f levels of Pb form a band edge, spin–orbit coupling mixes them, which can brighten a weak or forbidden transition, though not one that parity forbids, and can shrink the spread between polarisations.", "The onsets share the error of HSE06's gap. In our tests on 44 magnetic insulators of 3d metals, HSE06 missed the measured gap, mostly an edge of absorption, by 0.7 eV on average, and was usually too wide.", "The remaining notes are on the crystal's structure and ground state.", "In our tests on five chlorides and bromides, the gap in r²SCAN with a U was up to 1.5 eV too narrow.", "r²SCAN+U+rVV10 can choose the wrong magnetic order, or give one to a crystal that really has none."], "structure": {"cell": {"a": 8.952, "b": 9.141, "c": 9.584, "beta": 109.55}, "sites": [["Pb", "4e", 0, 0.067, 0.25], ["Mn", "4c", 0.25, 0.25, 0], ["Cl", "4e", 0, 0.761, 0.25], ["Cl", "8f", 0.0879, 0.3326, 0.1203], ["Cl", "8f", 0.2072, 0.0087, 0.0536]], "relaxed_in": "r²SCAN+U+rVV10 (U = 1.7 eV on Mn)", "starting_structure": "a calculated one from the Alexandria database"}, "values": {"refractive_index_at_long_wavelengths": 2.05, "electronic_permittivity": 4.21, "refractive_index_at_589_nm": 2.19, "refractive_index_at_589_nm_by_polarisation": {"at 49° from a": 1.97, "along b": 2.23, "at 30° from c": 2.35}, "birefringence_at_long_wavelengths": 0.26, "birefringence_at_589_nm": 0.373, "abbe_number": null, "onset_of_direct_absorption_at_1_per_μm_eV": 2.37, "onset_above_band_gap_eV": 0.34, "onset_of_direct_absorption_at_10_per_μm_eV": 2.98, "direct_absorption_at_589_nm_per_μm": 0, "efficiency_of_an_ideal_solar_cell_0.5_μm_thick_by_direct_absorption_percent": 12.5}, "ground_state": {"method": "r²SCAN+U+rVV10", "program": "dft", "energy_above_hull_meV_per_atom": 49, "magnetic_order": "antiferromagnetic"}, "notes_on_the_results": {"notes": ["Every transition is moved up by 0.89 eV, which makes the least direct gap 2.18 eV, as in HSE06. The band gap in HSE06 is 2.04 eV, and without phonons nothing is absorbed between the two.", "The transition across r²SCAN+U+rVV10's least direct gap, at Γ, is forbidden or nearly so: its Kane energy 2|p|²/m is under 0.01 eV. No transition at that point up to 3.0 eV higher has a mean Kane energy of 1 eV.", "Some polarisation reaches 1 per μm at 2.33 eV, and at 2.43 eV all of them do, a spread of 0.10 eV. The first polarisation lies at 5° from c and the last perpendicular to the bc plane, 83° apart.", "Up to 9 eV, the mean ε₂, smoothed by 0.1 eV, has peaks of 1.7 at 3.1 eV, 1.8 at 3.7 eV, 4.1 at 5.3 eV and 6.9 at 7.0 eV.", "The mean index rises by 0.1462 from 656 to 486 nm, for an Abbe number of 8.1, which doesn't count, since the crystal absorbs at or near those wavelengths.", "Sunlight (AM1.5G) offers 13.8 mA/cm² above the band gap of 2.04 eV, of which a film 500 nm thick on a mirror, with no reflection at its front, absorbs 7.9 by direct transitions. With only the radiative loss of a perfect absorber with that gap, a film's efficiency would be 12.5%."]}, "run_times": {"this_property": ["HSE06 single point with band energies (14 atoms, 30 k-points, bands at 4 k-points, spin-polarised): 50 s on 16 vCPUs (Intel Xeon).", "r²SCAN+U+rVV10 single point with independent-particle optics (14 atoms, 96 k-points, 48-point k-mesh for the optics, 141 bands, k·p interpolation between the k-points, spin-polarised): 83 s on 16 vCPUs (Intel Xeon).", "r²SCAN+U+rVV10 single point with independent-particle optics (14 atoms, 96 k-points, 1 k-point for the optics, 32 empty bands, spin-polarised): 79 s on 16 vCPUs (Intel Xeon).", "Together these used 57 vCPU-minutes."]}}